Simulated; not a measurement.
{"formula": "ZrIr3", "space_group": "Pm-3m", "property": "thermal expansion", "method": {"name": "the quasi-harmonic approximation to first order (Grüneisen's relation), by finite displacements in r²SCAN", "program": "The DFT code for the forces and stresses, with our own scripts for the phonons and their sums", "known_error": "In our test of r²SCAN on 24 metals, mostly elements, the mean coefficient near 300 K was typically 10% from the measured one, and nine in ten were within 27%."}, "notes": ["The phonons are frozen waves at 3 special wavevectors, in supercells of up to 16 atoms, with the crystal pulled and pushed by up to 0.8%.", "The modes and the stiffness are kept as at 0 K, so above 300 K a real crystal's coefficient usually rises further than these do.", "The full quasi-harmonic approximation, which lets the crystal soften as it swells and here, as a simplification, takes each frequency as a straight line in the strain, is no surer than the first order.", "In our test, a finer set of wavevectors typically moved the Grüneisen parameter of a group of modes by under 0.1, but by up to 0.4, and its mean frequency by up to 6%.", "The listed modes are at the volume of 0 K, and their Grüneisen parameters are for pressure from all sides. A single mode's is less sure than a group's, above all at a low frequency.", "Left out are defects, melting and other changes of phase, and any anharmonicity beyond the modes' shift with strain.", "A mean coefficient is over the directions, and at one temperature unless a range is named. The bulk moduli are Reuss's bound. Those at 0 and 300 K are the static lattice's at those temperatures' volumes, so they have only the softening that comes from swelling. The modes are grouped by frequency, and their Grüneisen parameters are weighted by heat capacity. Those, the thermal pressures and any compliances are at the volume of 0 K with zero-point motion, and the mean coefficient is the thermal pressure over three times the modulus there.", "Wavevectors q are in the reciprocal axes of the conventional cell.", "The values leave out spin–orbit coupling."], "structure": {"cell": {"a": 3.955}, "sites": [["Zr", "1a", 0, 0, 0], ["Ir", "3c", 0, 0.5, 0.5]], "relaxed_in": "r²SCAN", "starting_structure": "a measured one from the Crystallography Open Database"}, "values": {"mean_linear_expansion_at_300_K_1e-6_per_K": 6.9, "mean_linear_expansion_by_temperature_1e-6_per_K": {"100 K": 4.9, "200 K": 6.5, "300 K": 6.9, "400 K": 7.0, "500 K": 7.1, "700 K": 7.3, "1000 K": 7.4, "1300 K": 7.5}, "mean_linear_expansion_from_300_to_1000_K_1e-6_per_K": 7.2, "fully_quasi_harmonic_expansion_at_300_K_1e-6_per_K": 7.2, "electrons_part_of_expansion_1e-6_per_K": 0.1, "mean_gruneisen_parameter_at_300_K": 2.27, "mean_frequency_by_third_of_the_modes_cm-1": {"lowest": 109, "middle": 139, "highest": 201}, "gruneisen_parameter_by_third_of_the_modes": {"lowest": 2.1, "middle": 2.3, "highest": 2.4}, "part_of_mean_expansion_by_third_of_the_modes_1e-6_per_K": {"lowest": 2.2, "middle": 2.3, "highest": 2.3}, "thermal_pressure_at_300_K_MPa_per_K": 5.9, "zero_point_swelling_percent_of_volume": 0.23, "volume_at_300_K_Å3_per_atom": 15.57, "density_at_300_K_g_per_cm3": 17.8, "static_bulk_modulus_GPa": 288, "bulk_modulus_at_0_K_GPa": 286, "bulk_modulus_at_300_K_GPa": 281, "heat_capacity_at_constant_pressure_at_300_K_J_per_K_mol_atoms": 24.6, "specific_heat_at_300_K_J_per_g_K": 0.148, "electrons_part_of_heat_capacity_J_per_K_mol_atoms": 0.5, "calculated_wavevectors": [{"at": "q = (1/4, 0, 0)", "percent_of_zone": 25.0, "modes_as_cm-1_and_gruneisen_parameter": [[68, 1.8], [68, 1.8], [97, 1.9], [132, 2.5], [132, 2.5], [144, 2.2], [144, 2.8], [144, 2.8], [147, 2.6], [205, 2.45], [205, 2.45], [214, 2.31]]}, {"at": "q = (1/2, 1/4, 0)", "percent_of_zone": 50.0, "modes_as_cm-1_and_gruneisen_parameter": [[112, 1.8], [113, 1.9], [121, 2.2], [126, 2.4], [133, 2.3], [140, 2.0], [142, 2.8], [152, 2.6], [164, 2.6], [205, 2.11], [213, 2.28], [223, 2.09]]}, {"at": "q = (1/2, 1/2, 1/4)", "percent_of_zone": 25.0, "modes_as_cm-1_and_gruneisen_parameter": [[110, 1.9], [111, 2.4], [112, 2.4], [112, 2.4], [126, 2.7], [127, 1.5], [133, 1.9], [133, 1.9], [185, 2.67], [211, 2.38], [214, 2.52], [214, 2.52]]}]}, "measured": ["Measured: volume 15.33 Å³/atom (diffraction)."], "ground_state": {"method": "r²SCAN", "program": "dft", "energy_above_hull_meV_per_atom": 0, "magnetic_order": "none"}, "notes_on_the_results": {"notes": ["The wavevectors were chosen by the learned potentials PET-OMAD and PET-MAD, which give 7.1 and 7.9 × 10⁻⁶/K for the mean coefficient at 300 K, on structures that the potentials relaxed and DFT didn't. In our tests such a set typically missed a denser one's mean coefficient by 1%, and one time in ten by 4%.", "No mode at these wavevectors has a negative Grüneisen parameter.", "In DFT the crystal has no imaginary mode at the wavevectors that were calculated for these numbers, near the volume that zero-point motion gives it. The electrons are smeared by 0.25 eV, which can hide an instability that comes from states near the Fermi level. The crystal is stable throughout the zone in the learned potentials PET-OMAD, PET-MAD and PET-OMat, on structures that the potentials relaxed and DFT didn't.", "A separate calculation of its harmonic spectrum, by frozen waves, found no imaginary mode at its own wavevectors."]}, "run_times": {"this_property": ["The learned potential PET-OMAD, relaxation, and quasi-harmonic phonons in supercells (4-atom unit cell): 32 s on 4 vCPUs (AMD EPYC).", "The learned potential PET-MAD, relaxation, and quasi-harmonic phonons in supercells (4-atom unit cell): 58 s on 4 vCPUs (AMD EPYC).", "The learned potential PET-OMat, relaxation, and quasi-harmonic phonons in supercells (4-atom unit cell): 33 s on 4 vCPUs (AMD EPYC).", "r²SCAN single point, 6 runs (4 atoms, 2,916 k-points): 8 to 10 s each on 4 vCPUs (AMD EPYC), summing to 51 s.", "r²SCAN single point, 12 runs (16 atoms): from 17 s (120 k-points) to 27 s (112 k-points) on 16 vCPUs (AMD EPYC), summing to 4.3 min.", "Together these used 80 vCPU-minutes."]}}